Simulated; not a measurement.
{"material": "amorphous SiO₂/largely crystalline HfO₂ with an oxide layer of 75% Ca and 25% Li", "family": "dipole layers between amorphous silica and largely crystalline hafnia", "design": {"dopant": "Ca", "codopant": "Li", "share": 25}, "added_cations_1e14_per_cm2": {"Ca": 5.44, "Li": 1.81}, "method": "Learned potentials made this structure. NEP89 quenched the two films, and PET-MAD relaxed them, and then, with every mass set to 25 u, melted the middle of the stack at 5000 K, held it at 3200 K for 4.5 ps, cooled it to 1400 K in 9 ps and then to 100 K, and relaxed it. r²SCAN at 500 eV (PAW, Γ point, dipole correction) then relaxed it for up to 12 steps, towards 0.12 eV/Å. Atoms tagged 0 stayed where the potentials put them, and those tagged 2 moved as one body. The undoped stacks' and crystalline oxides' values were calculated beforehand in the DFT code, with the same PAW files. A threshold shift is the vacuum step of a blank, which is the same stack with a layer of HfO₂, less this stack's.", "check_against_measurements": "This method missed its check: for six elements, differences between mean shifts were 0.32 V off, where 0.25 was allowed and predicting no change gives 0.44. That supports a large change's direction, and not its size. The other quantities are unchecked. No measured shift was compared for Ca. No measured shift was compared for Li.", "limits": "There is no silicon channel, gate metal or fixed charge, and the layer was put at the interface by hand. The potentials have no explicit long-range electrostatics. PET-MAD's energies favour large dipoles more than r²SCAN's do, so it probably exaggerates differences between layers. The slab's free faces can set its gap. The melt's height is fixed by an assumed volume for each oxide, which the added thickness mostly repeats.", "note": "This is one small glass. Its step scatters from glass to glass by 0.6 to 1.2 V, depending on the layer, so only the mean of many is a prediction. A state's shares are as the DFT code divides it among the atoms, and another division would give other shares.", "zero_of_the_shifts": "The blank only adds HfO₂ to HfO₂, which should shift nothing, yet its vacuum step lies 0.26 ± 0.05 V from that of the stack with no layer, for an unknown cause. So the zero of these shifts is unsure by about that much, and those from the blank were mostly more negative than the measured ones.", "threshold_shift_of_all_cells_V": {"mean": -0.834, "standard_error": 0.082, "cells": 124, "mean_from_the_stack_with_no_layer": -0.563}, "r2SCAN": {"vacuum_step_hafnia_less_silica_eV": 0.157, "slab_gap_eV": 3.381, "highest_filled_state_shares": {"Si": 0.0, "O": 0.96, "Hf": 0.04, "Ca": 0.0, "Li": 0.0}, "lowest_empty_state_shares": {"Si": 0.34, "O": 0.6, "Hf": 0.0, "Ca": 0.02, "Li": 0.04}, "threshold_shift_V": -1.952, "largest_force_left_eV_per_angstrom": 0.081, "dopants": {"Ca": {"effective_coordination_number": 4.88, "oxygen_bond_angstrom": 2.345, "share_of_its_oxygens_on_Si": 0.5, "share_of_its_oxygens_on_Hf": 0.79}, "Li": {"effective_coordination_number": 3.27, "oxygen_bond_angstrom": 1.908, "share_of_its_oxygens_on_Si": 0.25, "share_of_its_oxygens_on_Hf": 0.75}}, "Si_O_Si_bridges": 42, "oxygens_on_one_Si": 12, "O_O_bonds": 0}, "structure_from_the_learned_potentials": {"cell_angstrom": [10.5, 10.5, 28.0], "elements": "Si O O Si O O Si O O O O O O O O O O O Si Si O Si O O O O Si Si O O Si O O Si Si O Si O Si Si O O O O Si Si O O O O O O O Si Si O O O Si Si Si O O Si O O O Si O O O Si O O O O Hf O O O O Hf O O O O Hf O O O O O O Hf O Hf O O Hf O O O O Hf Hf Hf Hf Hf O Hf Hf Hf Hf O Hf Hf Hf O Hf O O O O Hf O Hf O O O O O O O O O O Hf O O Hf O Hf O O Ca Li O Ca O O Ca O O Li O Ca O Ca Ca", "tags": "001001101000110110010000100110111011001001111000011011011100100101110101111211211112112222121222212212221121211121221122111221112212122211222112111111111111111", "positions_angstrom": [[9.808, 4.388, 5.957], [6.827, 3.411, 7.751], [7.629, 6.08, 12.042], [0.954, 9.727, 6.405], [6.502, 7.398, 5.409], [4.809, 6.787, 9.896], [2.916, 4.512, 9.154], [2.878, 5.903, 8.313], [8.116, 7.33, 9.787], [0.759, 0.532, 5.419], [5.803, 4.938, 5.961], [9.678, 7.114, 7.413], [3.624, 4.144, 13.329], [5.422, 0.605, 11.409], [9.866, 4.404, 7.572], [2.907, 8.296, 9.018], [8.021, 1.526, 11.72], [4.779, 7.23, 7.246], [6.358, 0.833, 6.393], [8.124, 1.863, 10.152], [8.28, 4.0, 5.563], [10.03, 7.358, 5.849], [0.396, 3.266, 5.464], [7.738, 0.859, 7.291], [6.355, 1.574, 13.732], [0.888, 8.255, 5.723], [6.811, 3.658, 6.154], [7.929, 5.83, 10.474], [2.663, 7.158, 11.46], [4.859, 0.7, 7.109], [10.161, 4.136, 9.141], [2.916, 1.438, 11.794], [6.31, 5.057, 14.151], [3.263, 0.778, 7.543], [5.971, 3.637, 9.069], [3.442, 4.759, 10.727], [3.914, 7.117, 8.589], [10.159, 9.804, 7.427], [6.756, 0.709, 12.44], [6.037, 6.415, 6.604], [4.265, 3.652, 8.57], [0.954, 6.084, 14.347], [6.565, 2.315, 9.841], [1.339, 3.991, 9.287], [4.003, 6.252, 11.219], [0.844, 1.93, 6.269], [7.196, 6.24, 7.762], [6.655, 10.052, 5.412], [10.175, 5.834, 5.283], [3.559, 0.374, 14.079], [9.448, 5.265, 10.108], [2.39, 1.992, 6.832], [3.459, 9.479, 11.172], [3.881, 0.494, 10.811], [7.415, 8.677, 5.806], [1.524, 9.826, 13.018], [9.306, 2.888, 9.747], [3.471, 0.844, 9.235], [9.21, 0.554, 7.938], [8.287, 7.394, 8.181], [2.211, 0.746, 13.235], [6.299, 2.237, 5.548], [8.869, 8.301, 5.161], [2.264, 8.514, 10.522], [10.222, 1.77, 7.469], [3.456, 6.588, 15.139], [7.506, 9.851, 12.888], [6.471, 6.351, 13.21], [7.6, 8.695, 7.448], [8.778, 0.486, 9.505], [2.43, 9.941, 7.073], [1.867, 6.718, 15.499], [2.603, 3.726, 15.635], [9.496, 0.008, 14.796], [4.194, 0.831, 17.066], [6.279, 8.921, 22.827], [2.287, 4.034, 17.534], [1.201, 1.782, 13.908], [2.78, 8.924, 22.829], [10.351, 8.176, 18.086], [8.538, 1.891, 16.652], [10.294, 1.817, 15.675], [6.471, 2.373, 18.384], [4.525, 6.518, 20.825], [0.657, 2.806, 17.429], [7.832, 5.245, 16.976], [4.524, 2.52, 22.401], [9.777, 6.482, 22.786], [1.027, 9.243, 21.016], [2.777, 3.669, 22.839], [4.295, 4.907, 17.26], [6.275, 1.227, 22.772], [2.897, 2.589, 18.766], [2.778, 10.358, 21.296], [1.019, 1.272, 20.816], [6.279, 10.358, 21.299], [4.523, 1.268, 20.815], [3.063, 7.662, 18.403], [9.778, 10.362, 21.302], [9.779, 8.926, 22.834], [9.797, 3.551, 14.783], [4.528, 9.241, 21.01], [8.028, 1.271, 20.82], [4.529, 7.774, 22.406], [1.237, 1.158, 18.651], [7.665, 9.245, 14.94], [1.025, 2.52, 22.406], [1.117, 6.878, 18.792], [6.272, 3.669, 22.829], [10.299, 9.158, 16.371], [7.808, 6.322, 18.567], [7.949, 0.818, 18.283], [8.03, 7.774, 22.406], [6.312, 5.169, 19.241], [6.275, 5.109, 21.305], [2.776, 5.11, 21.311], [4.511, 6.279, 18.686], [9.127, 7.876, 15.294], [1.028, 7.776, 22.411], [9.775, 1.23, 22.776], [5.429, 3.019, 15.723], [2.808, 0.023, 19.208], [0.86, 0.35, 16.806], [9.777, 5.112, 21.312], [8.03, 6.52, 20.824], [4.96, 1.116, 15.272], [9.802, 0.468, 19.127], [6.124, 10.476, 19.115], [8.028, 3.994, 21.019], [8.031, 9.243, 21.014], [2.598, 5.278, 19.223], [2.778, 6.481, 22.782], [8.234, 9.75, 17.006], [2.773, 1.227, 22.767], [1.026, 3.996, 21.024], [6.28, 6.479, 22.776], [4.369, 4.626, 15.04], [6.071, 7.465, 18.155], [4.523, 3.992, 21.014], [8.025, 2.523, 22.406], [9.775, 3.671, 22.838], [4.726, 1.617, 18.796], [9.818, 5.704, 19.12], [1.023, 6.523, 20.828], [9.627, 5.66, 15.702], [6.348, 4.041, 17.61], [1.571, 8.304, 15.657], [1.389, 4.023, 13.689], [6.672, 4.846, 9.963], [4.989, 6.515, 12.445], [9.945, 9.704, 12.267], [5.868, 9.89, 15.595], [0.764, 8.928, 10.586], [3.839, 3.18, 11.923], [6.673, 7.655, 14.078], [7.526, 3.294, 14.991], [1.326, 5.925, 16.904], [4.65, 9.225, 17.754], [3.306, 8.498, 13.67]]}, "structure_after_r2SCAN": {"cell_angstrom": [10.5, 10.5, 28.0], "elements": "Si O O Si O O Si O O O O O O O O O O O Si Si O Si O O O O Si Si O O Si O O Si Si O Si O Si Si O O O O Si Si O O O O O O O Si Si O O O Si Si Si O O Si O O O Si O O O Si O O O O Hf O O O O Hf O O O O Hf O O O O O O Hf O Hf O O Hf O O O O Hf Hf Hf Hf Hf O Hf Hf Hf Hf O Hf Hf Hf O Hf O O O O Hf O Hf O O O O O O O O O O Hf O O Hf O Hf O O Ca Li O Ca O O Ca O O Li O Ca O Ca Ca", "tags": "001001101000110110010000100110111011001001111000011011011100100101110101111211211112112222121222212212221121211121221122111221112212122211222112111111111111111", "positions_angstrom": [[9.808, 4.388, 5.957], [6.827, 3.411, 7.751], [7.572, 6.045, 12.027], [0.954, 9.727, 6.405], [6.502, 7.398, 5.409], [4.783, 6.785, 9.901], [2.903, 4.506, 9.135], [2.878, 5.903, 8.313], [8.098, 7.327, 9.783], [0.759, 0.532, 5.419], [5.803, 4.938, 5.961], [9.678, 7.114, 7.413], [3.437, 4.133, 13.202], [5.345, 0.59, 11.352], [9.866, 4.404, 7.572], [2.888, 8.288, 8.978], [7.964, 1.463, 11.708], [4.779, 7.23, 7.246], [6.358, 0.833, 6.393], [8.109, 1.844, 10.159], [8.28, 4.0, 5.563], [10.03, 7.358, 5.849], [0.396, 3.266, 5.464], [7.738, 0.859, 7.291], [6.286, 1.459, 13.696], [0.888, 8.255, 5.723], [6.811, 3.658, 6.154], [7.892, 5.822, 10.463], [2.583, 7.128, 11.395], [4.859, 0.7, 7.109], [10.143, 4.127, 9.143], [2.802, 1.404, 11.712], [6.156, 4.932, 14.037], [3.263, 0.778, 7.543], [5.959, 3.623, 9.067], [3.419, 4.748, 10.687], [3.914, 7.117, 8.589], [10.159, 9.804, 7.427], [6.68, 0.632, 12.385], [6.037, 6.415, 6.604], [4.265, 3.652, 8.57], [0.779, 6.004, 14.218], [6.559, 2.3, 9.822], [1.322, 3.984, 9.268], [3.935, 6.238, 11.203], [0.844, 1.93, 6.269], [7.196, 6.24, 7.762], [6.655, 10.052, 5.412], [10.175, 5.834, 5.283], [3.39, 0.354, 13.993], [9.412, 5.262, 10.082], [2.39, 1.992, 6.832], [3.376, 9.454, 11.119], [3.806, 0.463, 10.78], [7.415, 8.677, 5.806], [1.413, 9.768, 12.886], [9.308, 2.869, 9.771], [3.438, 0.848, 9.206], [9.21, 0.554, 7.938], [8.287, 7.394, 8.181], [2.058, 0.705, 13.12], [6.299, 2.237, 5.548], [8.869, 8.301, 5.161], [2.187, 8.484, 10.465], [10.222, 1.77, 7.469], [3.29, 6.501, 15.03], [7.377, 9.732, 12.76], [6.376, 6.264, 13.178], [7.6, 8.695, 7.448], [8.771, 0.477, 9.496], [2.43, 9.941, 7.073], [1.697, 6.63, 15.367], [2.406, 3.638, 15.488], [9.355, -0.081, 14.662], [4.024, 0.684, 16.928], [6.084, 8.772, 22.682], [2.093, 3.927, 17.397], [1.01, 1.718, 13.755], [2.586, 8.775, 22.684], [10.307, 8.181, 17.984], [8.378, 1.758, 16.523], [10.129, 1.745, 15.554], [6.27, 2.228, 18.22], [4.331, 6.37, 20.68], [0.462, 2.718, 17.311], [7.617, 5.08, 16.806], [4.329, 2.372, 22.256], [9.582, 6.334, 22.641], [0.833, 9.094, 20.871], [2.582, 3.52, 22.694], [4.098, 4.794, 17.117], [6.08, 1.079, 22.627], [2.729, 2.467, 18.594], [2.583, 10.209, 21.151], [0.825, 1.124, 20.671], [6.085, 10.21, 21.154], [4.328, 1.119, 20.671], [2.904, 7.532, 18.249], [9.584, 10.214, 21.157], [9.584, 8.777, 22.689], [9.621, 3.481, 14.669], [4.334, 9.092, 20.865], [7.833, 1.123, 20.675], [4.334, 7.626, 22.261], [1.066, 1.051, 18.514], [7.543, 9.165, 14.856], [0.83, 2.372, 22.261], [0.941, 6.777, 18.666], [6.077, 3.52, 22.684], [10.186, 9.09, 16.254], [7.589, 6.128, 18.421], [7.769, 0.695, 18.166], [7.835, 7.626, 22.262], [6.099, 4.994, 19.09], [6.081, 4.96, 21.16], [2.581, 4.961, 21.167], [4.318, 6.148, 18.559], [9.032, 7.802, 15.176], [0.833, 7.628, 22.266], [9.581, 1.081, 22.632], [5.228, 2.927, 15.608], [2.62, -0.098, 19.056], [0.738, 0.287, 16.637], [9.583, 4.964, 21.168], [7.836, 6.372, 20.679], [4.82, 1.016, 15.18], [9.624, 0.357, 18.968], [5.943, 10.331, 18.962], [7.833, 3.846, 20.874], [7.837, 9.095, 20.869], [2.403, 5.153, 19.08], [2.583, 6.333, 22.637], [8.079, 9.627, 16.877], [2.579, 1.078, 22.622], [0.832, 3.847, 20.879], [6.086, 6.33, 22.632], [4.184, 4.539, 14.929], [5.903, 7.307, 18.021], [4.328, 3.843, 20.869], [7.831, 2.374, 22.261], [9.58, 3.523, 22.693], [4.536, 1.465, 18.667], [9.627, 5.633, 18.915], [0.829, 6.375, 20.683], [9.46, 5.584, 15.59], [6.06, 3.905, 17.467], [1.442, 8.231, 15.487], [1.204, 3.954, 13.554], [6.644, 4.842, 9.941], [4.912, 6.508, 12.424], [9.829, 9.577, 12.217], [5.687, 9.754, 15.44], [0.67, 8.849, 10.465], [3.729, 3.135, 11.844], [6.597, 7.528, 14.085], [7.365, 3.231, 14.992], [1.147, 5.846, 16.761], [4.498, 9.075, 17.59], [3.16, 8.486, 13.704]]}, "run_times": ["melt and quench of 2 cells with the learned potential PET-MAD, 64 runs (159 atoms): 1,928 to 5,851 s each on 4 vCPUs (AMD EPYC, Intel Xeon).", "r²SCAN relaxation, 124 runs (159 atoms): 124 to 1,254 s each on 16 vCPUs (AMD EPYC, Intel Xeon).", "HSE06 single point, 4 runs (159 atoms): 362 to 1,818 s each on 16 vCPUs (AMD EPYC, Intel Xeon)."]}